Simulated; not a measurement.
{"formula": "K2Ag2PuTe4", "space_group": "C2/m", "property": "electric field gradients and quadrupole couplings", "method": {"name": "r²SCAN+rVV10", "program": "dft", "known_error": "In our tests on 74 crystals, none a known magnet or with a U, 83 quadrupole couplings lay typically 10% from the measured ones, but small ones can be far off, and in four salts with nearly degenerate d orbitals Fe's Mössbauer splittings were mostly 1.6 to 3 times too large."}, "notes": ["The gradients are for atoms at rest. Vzz is the tensor's principal value of largest size. A coupling is the size of eQVzz/h, for the isotope's tabulated quadrupole moment Q (Stone, IAEA, INDC(NDS)-0833, 2021). A site's number counts its element's sites in the structure's order.", "Spin–orbit coupling is left out, which can move the gradients at and beside Pu and Te. In our tests it moved some heavy elements' by next to nothing, and Bi's in Bi₂Se₃ by over half.", "The gradients are those of the magnetic state, whose order, uneven filling of the orbitals or slight distortion can give a site a gradient or an asymmetry that the structure's symmetry forbids. Where it makes a site's atoms differ, the largest is given. An NQR line leaves out the hyperfine field of that order, which would split it.", "The remaining notes are on the crystal's structure and ground state.", "A partly filled 5f shell has several states in r²SCAN, and a calculation can end in one that is up to 0.1 eV per atom above the lowest, with another gap and another ranking of the magnetic orders.", "The ground state's band edges weren't searched for again with spin–orbit coupling, so its gap with that may be too wide. The ground state's two gaps alone don't show whether spin–orbit coupling has inverted the bands.", "r²SCAN+rVV10 can choose the wrong magnetic order, or give one to a crystal that really has none."], "caution": "The crystal's structure or ground state is in some doubt; see the notes after the results.", "structure": {"cell": {"a": 16.191, "b": 4.457, "c": 8.362, "beta": 110.42}, "sites": [["K", "4i", 0.1327, 0, 0.5733], ["Ag", "4i", 0.3154, 0, 0.0129], ["Pu", "2a", 0, 0, 0], ["Te", "4i", 0.1987, 0, 0.2057], ["Te", "4i", 0.4881, 0, 0.2475]], "relaxed_in": "r²SCAN+rVV10", "starting_structure": "a calculated one from the Alexandria database"}, "values": {"sites": {"K": {"Vzz_1e21_V_per_m2": -0.3, "asymmetry": 0.28, "Vzz_axis": "at 55° to its shortest bond (to Te)", "isotope": "39K", "quadrupole_coupling_size_MHz": 0.444, "highest_NQR_line_MHz": 0.225}, "Ag": {"Vzz_1e21_V_per_m2": -0.48, "asymmetry": 0.05}, "Pu": {"Vzz_1e21_V_per_m2": null}, "Te1": {"Vzz_1e21_V_per_m2": -15.5, "asymmetry": 0.26}, "Te2": {"Vzz_1e21_V_per_m2": 10.5, "asymmetry": 0.3}}}, "ground_state": {"method": "r²SCAN+rVV10", "program": "dft", "energy_above_hull_meV_per_atom": 0, "magnetic_order": "antiferromagnetic"}, "notes_on_the_results": {"notes": ["In 10²¹ V/m², Vzz comes out as +10.5 (asymmetry 0.45) at Pu. That isn't given as a value, since the f shell may be partly filled, and this calculation can't be relied on for which of its orbitals are filled.", "The remaining notes are on the crystal's structure and ground state.", "The ground state's moments on plutonium are the spins alone, without the orbital moments that spin–orbit coupling brings. The real moments on plutonium, and their order, may be quite different, or they may vanish.", "In r²SCAN+rVV10, a gap as narrow as this crystal's is often half the real one, or less."]}, "run_times": {"this_property": ["r²SCAN+rVV10 single point with electric field gradients (18 atoms, 80 k-points, spin-polarised): 8.3 min on 16 vCPUs (Intel Xeon)."]}}